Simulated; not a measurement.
{"formula": "BaLaAlO4", "space_group": "P2_12_12_1", "property": "Raman spectrum", "method": {"name": "harmonic modes at Γ, from force constants, Born charges and Raman tensors by perturbation theory in r²SCAN, with Placzek's formula for a powder's areas at 532 nm and 300 K, off resonance", "program": "The DFT code, with our own scripts for the modes, their symmetries and their areas", "known_error": "In our tests on 40 insulators, half of 110 measured Raman lines were met within 1.4%, and nine in ten within 7%; the line of largest area was the one that is measured strongest in 8 of 10 crystals (whose spectra we took from memory), and no efficiency was set against a measured one."}, "notes": ["Strongest means of largest area. Widths aren't calculated, and a narrow line may stand taller.", "Only a few kinds of bond are examined in naming a mode's motion, so it may also stretch others.", "The remaining notes are on the crystal's structure and ground state.", "The gap in r²SCAN is typically 20 to 30% too narrow, by our tests."], "structure": {"cell": {"a": 5.831, "b": 7.279, "c": 9.86}, "sites": [["Ba", "4a", 0.0126, 0.0859, 0.419], ["La", "4a", 0.0157, 0.2472, 0.8028], ["Al", "4a", 0.0174, 0.5271, 0.4161], ["O", "4a", 0.0053, 0.4154, 0.5753], ["O", "4a", 0.1177, 0.7496, 0.4492], ["O", "4a", 0.2414, 0.4359, 0.3159], ["O", "4a", 0.2409, 0.9874, 0.1726]], "relaxed_in": "r²SCAN", "starting_structure": "a calculated one from the Materials Project"}, "values": {"lines_allowed_by_symmetry": 81, "strongest_line_cm-1": 211, "strongest_line_percent_of_area": 10, "strongest_line_efficiency_1e-9_per_cm_per_sr": 23, "total_efficiency_1e-9_per_cm_per_sr": 220, "lines": [{"frequency_cm-1": 67, "symmetry": "A", "area_percent_of_strongest": 41, "kinetic_energy_and_motion": "Ba 69%, O 19%"}, {"frequency_cm-1": 78, "symmetry": "B1", "area_percent_of_strongest": "<1", "kinetic_energy_and_motion": "Ba 57%, La 37%"}, {"frequency_cm-1": 79, "symmetry": "A", "area_percent_of_strongest": 20, "kinetic_energy_and_motion": "La 47%, Ba 40%"}, {"frequency_cm-1": 81, "symmetry": "B3", "area_percent_of_strongest": 20, "kinetic_energy_and_motion": "Ba 83%"}, {"frequency_cm-1": 82, "symmetry": "B1", "area_percent_of_strongest": 2, "kinetic_energy_and_motion": "Ba 85%"}, {"frequency_cm-1": 85, "symmetry": "B2", "area_percent_of_strongest": 6, "kinetic_energy_and_motion": "Ba 74%, La 19%"}, {"frequency_cm-1": 86, "symmetry": "A", "area_percent_of_strongest": 41, "kinetic_energy_and_motion": "Ba 88%"}, {"frequency_cm-1": 93, "symmetry": "B2", "area_percent_of_strongest": 1, "kinetic_energy_and_motion": "Ba 66%, La 19%"}, {"frequency_cm-1": 95, "symmetry": "B3", "area_percent_of_strongest": 2, "kinetic_energy_and_motion": "Ba 85%"}, {"frequency_cm-1": 102, "symmetry": "A", "area_percent_of_strongest": 24, "kinetic_energy_and_motion": "Ba 53%, La 43%"}, {"frequency_cm-1": 107, "symmetry": "A", "area_percent_of_strongest": 11, "kinetic_energy_and_motion": "La 86%"}, {"frequency_cm-1": 110, "symmetry": "B1", "area_percent_of_strongest": 3, "kinetic_energy_and_motion": "Ba 40%, La 29%, O 23%"}, {"frequency_cm-1": 111, "symmetry": "B3", "area_percent_of_strongest": 1, "kinetic_energy_and_motion": "Ba 59%, La 19%, O 18%"}, {"frequency_cm-1": 111, "symmetry": "B2", "area_percent_of_strongest": 13, "kinetic_energy_and_motion": "La 55%, Ba 34%"}, {"frequency_cm-1": 118, "symmetry": "B2", "area_percent_of_strongest": "<1", "kinetic_energy_and_motion": "La 50%, O 27%, Ba 21%"}, {"frequency_cm-1": 121, "symmetry": "B1", "area_percent_of_strongest": 1, "kinetic_energy_and_motion": "Ba 56%, La 26%"}, {"frequency_cm-1": 123, "symmetry": "B2", "area_percent_of_strongest": 2, "kinetic_energy_and_motion": "O 50%, Ba 28%, La 21%"}, {"frequency_cm-1": 129, "symmetry": "A", "area_percent_of_strongest": 13, "kinetic_energy_and_motion": "O 61%, La 34%; stretches La–O"}, {"frequency_cm-1": 132, "symmetry": "A", "area_percent_of_strongest": 8, "kinetic_energy_and_motion": "La 50%, O 30%"}, {"frequency_cm-1": 133, "symmetry": "B2", "area_percent_of_strongest": "<1", "kinetic_energy_and_motion": "La 79%"}, {"frequency_cm-1": 133, "symmetry": "B3", "area_percent_of_strongest": "<1", "kinetic_energy_and_motion": "La 62%, O 33%; stretches La–O"}, {"frequency_cm-1": 154, "symmetry": "B3", "area_percent_of_strongest": 13, "kinetic_energy_and_motion": "O 48%, La 41%"}, {"frequency_cm-1": 156, "symmetry": "B3", "area_percent_of_strongest": 2, "kinetic_energy_and_motion": "O 84%; turns AlO₄ groups"}, {"frequency_cm-1": 156, "symmetry": "B1", "area_percent_of_strongest": 4, "kinetic_energy_and_motion": "O 74%, La 17%; stretches La–O"}, {"frequency_cm-1": 160, "symmetry": "A", "area_percent_of_strongest": 41, "kinetic_energy_and_motion": "O 74%"}, {"frequency_cm-1": 163, "symmetry": "B2", "area_percent_of_strongest": 1, "kinetic_energy_and_motion": "O 71%, Ba 16%"}, {"frequency_cm-1": 170, "symmetry": "B1", "area_percent_of_strongest": 6, "kinetic_energy_and_motion": "O 50%, La 47%; stretches La–O"}, {"frequency_cm-1": 176, "symmetry": "B3", "area_percent_of_strongest": 1, "kinetic_energy_and_motion": "O 73%; turns AlO₄ groups"}, {"frequency_cm-1": 178, "symmetry": "A", "area_percent_of_strongest": 65, "kinetic_energy_and_motion": "O 76%; stretches La–O"}, {"frequency_cm-1": 181, "symmetry": "B2", "area_percent_of_strongest": 5, "kinetic_energy_and_motion": "O 70%; shifts AlO₄ groups"}, {"frequency_cm-1": 189, "symmetry": "B1", "area_percent_of_strongest": 20, "kinetic_energy_and_motion": "O 61%, La 27%"}, {"frequency_cm-1": 193, "symmetry": "B1", "area_percent_of_strongest": 11, "kinetic_energy_and_motion": "O 73%, La 20%; stretches La–O"}, {"frequency_cm-1": 199, "symmetry": "B3", "area_percent_of_strongest": 3, "kinetic_energy_and_motion": "La 46%, O 45%"}, {"frequency_cm-1": 204, "symmetry": "B1", "area_percent_of_strongest": 3, "kinetic_energy_and_motion": "O 64%, La 25%"}, {"frequency_cm-1": 211, "symmetry": "A", "area_percent_of_strongest": 100, "kinetic_energy_and_motion": "O 83%; shifts AlO₄ groups"}, {"frequency_cm-1": 215, "symmetry": "B3", "area_percent_of_strongest": 23, "kinetic_energy_and_motion": "O 63%, La 33%; stretches La–O"}, {"frequency_cm-1": 224, "symmetry": "A", "area_percent_of_strongest": 45, "kinetic_energy_and_motion": "O 73%, Al 20%; shifts AlO₄ groups"}, {"frequency_cm-1": 227, "symmetry": "B1", "area_percent_of_strongest": 2, "kinetic_energy_and_motion": "O 64%, La 21%"}, {"frequency_cm-1": 229, "symmetry": "B2", "area_percent_of_strongest": 16, "kinetic_energy_and_motion": "O 87%; turns AlO₄ groups"}, {"frequency_cm-1": 247, "symmetry": "B3", "area_percent_of_strongest": 12, "kinetic_energy_and_motion": "O 72%, Al 21%; shifts AlO₄ groups"}, {"frequency_cm-1": 251, "symmetry": "B1", "area_percent_of_strongest": 36, "kinetic_energy_and_motion": "O 83%"}, {"frequency_cm-1": 252, "symmetry": "A", "area_percent_of_strongest": 12, "kinetic_energy_and_motion": "O 88%; turns AlO₄ groups"}, {"frequency_cm-1": 263, "symmetry": "B2", "area_percent_of_strongest": 49, "kinetic_energy_and_motion": "O 87%; turns AlO₄ groups"}, {"frequency_cm-1": 266, "symmetry": "B3", "area_percent_of_strongest": 2, "kinetic_energy_and_motion": "O 65%, Al 31%; shifts AlO₄ groups"}, {"frequency_cm-1": 271, "symmetry": "B2", "area_percent_of_strongest": 3, "kinetic_energy_and_motion": "O 72%, Al 26%; shifts AlO₄ groups"}, {"frequency_cm-1": 273, "symmetry": "A", "area_percent_of_strongest": 28, "kinetic_energy_and_motion": "O 95%; bends AlO₄ groups"}, {"frequency_cm-1": 289, "symmetry": "B3", "area_percent_of_strongest": 20, "kinetic_energy_and_motion": "O 87%; bends AlO₄ groups"}, {"frequency_cm-1": 317, "symmetry": "A", "area_percent_of_strongest": 5, "kinetic_energy_and_motion": "O 97%; bends AlO₄ groups"}, {"frequency_cm-1": 317, "symmetry": "B2", "area_percent_of_strongest": 2, "kinetic_energy_and_motion": "O 89%; bends AlO₄ groups"}, {"frequency_cm-1": 322, "symmetry": "B1", "area_percent_of_strongest": 3, "kinetic_energy_and_motion": "O 92%; bends AlO₄ groups"}, {"frequency_cm-1": 363, "symmetry": "B3", "area_percent_of_strongest": 4, "kinetic_energy_and_motion": "O 93%; bends AlO₄ groups"}, {"frequency_cm-1": 370, "symmetry": "B1", "area_percent_of_strongest": 2, "kinetic_energy_and_motion": "O 87%; bends AlO₄ groups"}, {"frequency_cm-1": 374, "symmetry": "B2", "area_percent_of_strongest": "<1", "kinetic_energy_and_motion": "O 85%; bends AlO₄ groups"}, {"frequency_cm-1": 389, "symmetry": "A", "area_percent_of_strongest": 9, "kinetic_energy_and_motion": "O 67%, Al 31%; bends AlO₄ groups"}, {"frequency_cm-1": 400, "symmetry": "B2", "area_percent_of_strongest": 1, "kinetic_energy_and_motion": "O 65%, Al 35%; bends AlO₄ groups"}, {"frequency_cm-1": 404, "symmetry": "B3", "area_percent_of_strongest": 4, "kinetic_energy_and_motion": "O 66%, Al 32%; bends AlO₄ groups"}, {"frequency_cm-1": 420, "symmetry": "B1", "area_percent_of_strongest": 24, "kinetic_energy_and_motion": "O 75%, Al 23%; bends AlO₄ groups"}, {"frequency_cm-1": 427, "symmetry": "A", "area_percent_of_strongest": 5, "kinetic_energy_and_motion": "O 69%, Al 31%; bends AlO₄ groups"}, {"frequency_cm-1": 434, "symmetry": "B1", "area_percent_of_strongest": 4, "kinetic_energy_and_motion": "O 61%, Al 37%; bends AlO₄ groups"}, {"frequency_cm-1": 442, "symmetry": "B3", "area_percent_of_strongest": 9, "kinetic_energy_and_motion": "O 75%, Al 22%; bends AlO₄ groups"}, {"frequency_cm-1": 448, "symmetry": "B2", "area_percent_of_strongest": "<1", "kinetic_energy_and_motion": "O 81%, Al 19%; bends AlO₄ groups"}, {"frequency_cm-1": 458, "symmetry": "A", "area_percent_of_strongest": 4, "kinetic_energy_and_motion": "O 70%, Al 27%; bends AlO₄ groups"}, {"frequency_cm-1": 464, "symmetry": "B2", "area_percent_of_strongest": 2, "kinetic_energy_and_motion": "O 78%, Al 21%; bends AlO₄ groups"}, {"frequency_cm-1": 467, "symmetry": "B3", "area_percent_of_strongest": 6, "kinetic_energy_and_motion": "O 77%, Al 20%; bends AlO₄ groups"}, {"frequency_cm-1": 483, "symmetry": "B1", "area_percent_of_strongest": 2, "kinetic_energy_and_motion": "O 72%, Al 26%; bends AlO₄ groups"}, {"frequency_cm-1": 677, "symmetry": "B3", "area_percent_of_strongest": 3, "kinetic_energy_and_motion": "O 74%, Al 26%; stretches Al–O"}, {"frequency_cm-1": 682, "symmetry": "B1", "area_percent_of_strongest": 6, "kinetic_energy_and_motion": "O 62%, Al 38%; stretches Al–O antisymmetrically"}, {"frequency_cm-1": 684, "symmetry": "B2", "area_percent_of_strongest": 12, "kinetic_energy_and_motion": "O 66%, Al 34%; stretches Al–O antisymmetrically"}, {"frequency_cm-1": 684, "symmetry": "A", "area_percent_of_strongest": 24, "kinetic_energy_and_motion": "O 68%, Al 32%; stretches Al–O antisymmetrically"}, {"frequency_cm-1": 694, "symmetry": "B2", "area_percent_of_strongest": 5, "kinetic_energy_and_motion": "O 88%; stretches Al–O"}, {"frequency_cm-1": 697, "symmetry": "A", "area_percent_of_strongest": 33, "kinetic_energy_and_motion": "O 59%, Al 41%; stretches Al–O antisymmetrically"}, {"frequency_cm-1": 701, "symmetry": "B1", "area_percent_of_strongest": 3, "kinetic_energy_and_motion": "O 84%, Al 16%; stretches Al–O"}, {"frequency_cm-1": 716, "symmetry": "B3", "area_percent_of_strongest": 24, "kinetic_energy_and_motion": "O 59%, Al 40%; stretches Al–O antisymmetrically"}, {"frequency_cm-1": 720, "symmetry": "A", "area_percent_of_strongest": 28, "kinetic_energy_and_motion": "O 86%; stretches Al–O"}, {"frequency_cm-1": 728, "symmetry": "B1", "area_percent_of_strongest": 4, "kinetic_energy_and_motion": "O 70%, Al 30%; stretches Al–O antisymmetrically"}, {"frequency_cm-1": 733, "symmetry": "B3", "area_percent_of_strongest": 4, "kinetic_energy_and_motion": "O 78%, Al 22%; stretches Al–O"}, {"frequency_cm-1": 753, "symmetry": "B2", "area_percent_of_strongest": 4, "kinetic_energy_and_motion": "O 63%, Al 37%; stretches Al–O antisymmetrically"}, {"frequency_cm-1": 753, "symmetry": "A", "area_percent_of_strongest": 7, "kinetic_energy_and_motion": "O 57%, Al 43%; stretches Al–O antisymmetrically"}, {"frequency_cm-1": 761, "symmetry": "B1", "area_percent_of_strongest": 5, "kinetic_energy_and_motion": "O 61%, Al 39%; stretches Al–O antisymmetrically"}, {"frequency_cm-1": 772, "symmetry": "B3", "area_percent_of_strongest": 11, "kinetic_energy_and_motion": "O 60%, Al 40%; stretches Al–O antisymmetrically"}, {"frequency_cm-1": 792, "symmetry": "B2", "area_percent_of_strongest": 3, "kinetic_energy_and_motion": "O 62%, Al 38%; stretches Al–O antisymmetrically"}], "optical_modes_by_where_symmetry_allows_them": {"Raman": "21A", "Raman and infrared": "20B1 + 20B2 + 20B3"}, "mean_electronic_permittivity": 3.84}, "ground_state": {"method": "r²SCAN", "program": "dft", "energy_above_hull_meV_per_atom": 0, "magnetic_order": "none"}, "notes_on_the_results": {"notes": ["In the vibration at 211 cm⁻¹, with the largest move of an atom taken as 0.1 Å, the first-order changes of length include −0.03 to +0.09 Å for La–O (2.39 to 2.71 Å long, and changing most at 2.57) and −0.07 to +0.07 Å for Ba–O (2.54 to 2.96 Å long, and changing most at 2.87).", "For the three strongest lines, the sites with at least 15% of the kinetic energy are: O2 (42%) and O1 (28%) in the A line at 211 cm⁻¹; O2 (52%) in the A line at 178 cm⁻¹; O3 (33%), O2 (25%) and O1 (19%) in the B2 line at 263 cm⁻¹. An element's sites are numbered in the structure's order.", "Polar modes are given at their transverse frequencies, with only the Raman area that is scattered within about 15 cm⁻¹ of those. Their longitudinal and oblique waves scatter at other frequencies, up to 808 cm⁻¹, and are left out of the lines, the total and the shares.", "A separate calculation of its harmonic spectrum, by frozen waves, found no imaginary mode at its own wavevectors."]}, "run_times": {"this_property": ["r²SCAN DFPT Γ-point phonons, permittivity and Born charges with their ground state (28 atoms, 24 k-points, further k-points of its own for the field's response): 97 s on 16 vCPUs (AMD EPYC).", "r²SCAN DFPT Raman tensors and χ⁽²⁾ with their ground state (28 atoms, 18 k-points, 48-point k-mesh for the density and further k-points of its own for the field's response): 2.9 min on 16 vCPUs (AMD EPYC).", "Together these used 73 vCPU-minutes."]}}